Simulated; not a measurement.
{"material": "amorphous Nb₃₅Ta₂₄Ti₁₆Te₂₅ oxide", "family": "optical oxide films and glasses", "design": {"base": "Nb", "second": "Te", "second_percent": 25, "third": "Ti", "third_percent": 16, "fourth": "Ta", "fourth_percent": 24}, "nominal_atomic_percent": {"Nb": 10.62, "O": 69.65, "Ta": 7.28, "Te": 7.59, "Ti": 4.86}, "method": "The learned potential PET-MAD-S 1.6 cooled 6 melts of about 100 atoms (starting temperature 3300 to 4500 K) at 72 to 99 K/ps, with its pressure corrected to DFT's, to 45% of their starting temperature, and then to 300 K in a few ps. r²SCAN+rVV10 then relaxed each glass's atoms and volume at 0 K. Springs kept the hot anions from pairing. So fast a quench leaves more disorder than a real glass has, and the composition may really crystallise or unmix. VASP then calculated the cells in r²SCAN+rVV10 at one k-point, without spin. A cell counts as relaxed if no force is over 0.15 eV/Å. A learned potential proposes how the ions follow a strain or a field, and directions in which it slides are pinned. That can leave one cell's modulus a fifth too high. The moduli are Voigt's averages, an upper bound. Neighbours are counted within 1.32 times the cation's usual distance to its three nearest anions, and their means are over the cations. The mean bond length averages each kind of bond's median. The formation energy is from the elements' crystals and molecules, whose runs had their own cutoff and k-meshes, with no correction. The electrons' responses are plain r²SCAN's. The spectrum is of independent electrons on a finer mesh, with the empty bands raised by HSE06's shift. Tauc's line is fitted where α is 30,000 to 200,000 per cm, and no gap is given where it ends well below the cells' lowest transitions. The index is at 633 nm, from ε∞ in a finite field, with that spectrum's dispersion.", "check_against_measurements": {"summary": "Against measurements on dense films and bulk glasses of oxides and oxynitrides, this method's mean error, and its root-mean-square error in a change, were: density 1% low and 5% (45 cases); Young's modulus 18% low and 21% (29 cases); index 1% high and 3% (34 cases); dielectric constant κ 3% low and 37% (76 cases); Tauc gap 13% low and 23% (31 cases, and 1 with no value). Over amorphous materials of all sorts, they were 1% high and 2% for 50 bond lengths, and 1% high and 13% for 53 coordination numbers. No formation energy or thermal conductivity was compared.", "properties": {"density": {"bar": "met", "least_change_taken_as_resolved": "12%"}, "Young's modulus": {"bar": "missed, with an error in a change of 21% (23% among films), against a bar of 11% and 64% for predicting no change", "least_change_taken_as_resolved": "26%"}, "refractive index": {"bar": "missed, with an error in a change of 4.1% among films, against a bar of 3.5% and 19% for predicting no change", "least_change_taken_as_resolved": "7%"}, "dielectric constant κ": {"bar": "missed, with an error in a change of 37% (45% among films), against a bar of 15% and 90% for predicting no change", "least_change_taken_as_resolved": "57%"}, "Tauc gap": {"bar": "missed, with an error in a change of 23%, against a bar of 9% and 39% for predicting no change", "least_change_taken_as_resolved": "26%"}, "mean bond length": {"bar": "missed, with an error in a change of 2.7% among films, against a bar of 2% and 22% for predicting no change", "least_change_taken_as_resolved": "4%"}, "mean coordination number": {"bar": "missed, with an error in a change of 13% (15% among films), against a bar of 10% and 69% for predicting no change", "least_change_taken_as_resolved": "17%"}}}, "density_g_per_cm3": {"mean": 5.389, "standard_error": 0.059, "cells": 6}, "youngs_modulus_gpa": {"mean": 75.196, "standard_error": 4.603, "cells": 6}, "refractive_index": {"mean": 2.168, "standard_error": 0.012, "cells": 4}, "static_dielectric_constant": {"mean": 22.008, "standard_error": 1.281, "cells": 4}, "tauc_gap_ev": {"mean": 3.925, "standard_error": 0.116, "cells": 4}, "mean_coordination": {"mean": 5.208, "standard_error": 0.058, "cells": 6}, "mean_bond_length_angstrom": {"mean": 1.952, "standard_error": 0.004, "cells": 6}, "formation_energy_ev_per_atom": {"mean": -2.558, "standard_error": 0.014, "cells": 6}, "reuss_lower_bound_on_youngs_modulus_gpa": 66.855, "neighbours": {"Nb": {"O": {"number": 5.797, "median_distance_angstrom": 1.972}}, "O": {"Nb": {"number": 0.883, "median_distance_angstrom": 1.972}, "Ta": {"number": 0.614, "median_distance_angstrom": 1.978}, "Te": {"number": 0.412, "median_distance_angstrom": 1.914}, "Ti": {"number": 0.36, "median_distance_angstrom": 1.901}}, "Ta": {"O": {"number": 5.864, "median_distance_angstrom": 1.978}}, "Te": {"O": {"number": 3.761, "median_distance_angstrom": 1.914}}, "Ti": {"O": {"number": 5.207, "median_distance_angstrom": 1.901}}}, "spectrum": {"note": "Near and below the gap it includes the defect states that so fast a quench leaves.", "photon_energy_ev": [2.9, 3.4, 3.9, 4.4, 4.9, 5.4, 5.9, 6.4, 6.9], "epsilon_2": [0.0, 0.0, 0.052, 0.515, 1.944, 4.149, 5.431, 5.856, 5.789]}, "notes_on_the_results": {"remarks": ["HSE06's highest filled and lowest empty levels at Γ, which may be a defect's, lie 4.23, 3.84, 3.88, 3.71 eV apart in the cells. It puts the six levels on each side of the gap 1.02 eV further apart, on average, than r²SCAN does.", "Tauc's line is fitted to the cells' mean r²SCAN spectrum of independent electrons, raised by that much, where α is 30,000 to 200,000 cm⁻¹. α first reaches 10,000 cm⁻¹ at 4.00 eV and 100,000 cm⁻¹ at 4.70 eV.", "The cells' own indices are 2.135, 2.185, 2.189, 2.164, and those cells' mean density is 5.316 g/cm³."]}, "run_times": ["melt and quench on the learned potential PET-MAD-S 1.6 (with VASP's single points, to correct its pressure), 6 runs (99 to 102 atoms): 4,351 to 4,945 s each on 4 vCPUs (Intel Xeon).", "r²SCAN+rVV10 relaxation in VASP, 6 runs (99 to 102 atoms): 612 to 1,989 s each on 16 vCPUs (AMD EPYC).", "r²SCAN response to a field in VASP, 4 runs (99 to 102 atoms): 2,238 to 4,232 s each on 16 vCPUs (AMD EPYC).", "r²SCAN+rVV10 force constants in VASP, 4 runs (99 to 102 atoms): 625 to 738 s each on 16 vCPUs (AMD EPYC, Intel Xeon).", "r²SCAN+rVV10 elastic constants in VASP, 6 runs (99 to 102 atoms): 1,153 to 1,522 s each on 16 vCPUs (AMD EPYC).", "HSE06 levels in VASP, 4 runs (99 to 102 atoms): 243 to 388 s each on 16 vCPUs (AMD EPYC).", "r²SCAN optical spectrum in VASP, 4 runs (99 to 102 atoms): 880 to 1,411 s each on 16 vCPUs (AMD EPYC)."]}